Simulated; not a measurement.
{"formula": "TiRu5Ga4", "space_group": "P4/mmm", "property": "orbital make-up of the electronic states", "method": {"name": "r²SCAN, with Löwdin's projections of the states", "program": "our DFT code", "known_error": "In our tests on 61 crystals, our DFT code and VASP agreed within 0.05 eV on a centre and 1 point on a share nine times in ten, but another choice of orbitals often changes a share by 10 to 60% of itself, and typically moves a centre by 0.1 eV, or by 0.3 for an early metal's d and 0.7 for a metal's p."}, "notes": ["Our DFT code projects the states on free atoms' orbitals, made orthogonal by Löwdin's method, and our own script averages over energy, so counts and shares are approximate.", "A shell's centre is the mean energy of the middle 80% of its filled states, over all its element's atoms, and its marks are the means around their 10% and 90% points. Its count includes its share of the bonds, so a formally empty shell has one too.", "Energies are from the Fermi level, and states are counted down to −12 eV, or −17 for Ti 3d, Ga 4s and Ga 4p. A shell may have gaps between its marks, so its centre is a mean and needn't be a level. Weight in a distant band can pull a mark far out, and the centre too.", "Densities of states are of both spins, and are converged to about 5%, except beside narrow peaks and in dips. Those at the Fermi level are averaged over about 0.1 eV, so beside a steep edge they take in its tail.", "The rest of the states lies in shells that aren't named, such as most elements' outer s, or in no orbital, as between the atoms. Most metals' empty p shells aren't projected on, so their neighbours' counts and shares take in part of that weight."], "caution": "The crystal's structure or ground state is in some doubt; see the notes after the results.", "values": {"filled_shells": {"Ti 3d": {"electrons_per_atom": 2.7, "centre_eV": -2.34, "lower_mark_eV": -4.1, "upper_mark_eV": -0.8}, "Ru 4d": {"electrons_per_atom": 7.5, "centre_eV": -2.14, "lower_mark_eV": -4.7, "upper_mark_eV": -0.4}, "Ga 4s": {"electrons_per_atom": 1.0, "centre_eV": -7.41, "lower_mark_eV": -9.5, "upper_mark_eV": -4.3}, "Ga 4p": {"electrons_per_atom": 2.0, "centre_eV": -3.87, "lower_mark_eV": -7.8, "upper_mark_eV": -1.1}}, "states_at_the_fermi_level_per_eV_per_atom": 0.72, "mean_states_per_eV_per_atom_in_ranges_from_the_fermi_level": {"−1.5 to 0 eV": 1.12, "−0.3 to 0 eV": 0.91, "0 to 0.3 eV": 0.51, "0 to 1.5 eV": 0.29}, "shares_at_the_fermi_level_percent": {"Ru 4d": 83, "Ga 4p": 8, "Ti 3d": 4, "the rest": 5}, "states_at_the_fermi_level_per_eV_per_atom_of_its_element": {"Ti 3d": 0.28, "Ru 4d": 1.2, "Ga 4s": 0.009, "Ga 4p": 0.14}}, "structure": {"cell": {"a": 3.026, "c": 14.93}, "sites": [["Ti", "1a", 0, 0, 0], ["Ru", "1d", 0.5, 0.5, 0.5], ["Ru", "2h", 0.5, 0.5, 0.1015], ["Ru", "2h", 0.5, 0.5, 0.3002], ["Ga", "2g", 0, 0, 0.2011], ["Ga", "2g", 0, 0, 0.3999]], "relaxed_in": "r²SCAN", "starting_structure": "a calculated one from the Alexandria database"}, "ground_state": {"method": "r²SCAN", "program": "our DFT code", "energy_above_hull_meV_per_atom": 40, "magnetic_order": "ferromagnetic", "kind_of_order_is_decided_in_this_method": false}, "notes_on_the_results": {"notes": ["Within 1.5 eV of the Fermi level the density of states, per eV and atom and averaged over about 0.1 eV, is highest (1.24) at −1.15 eV. Within 1.5 eV of the Fermi level it is lowest (0.18) at +1.10 eV.", "The remaining notes are on the crystal's structure and ground state.", "The magnetic order is undecided, since the lowest states are too close to rank with confidence. DFT often gives a metal weak moments that the real one lacks, so this one's may not be real."]}, "run_times": {"this_property": ["Our DFT code, r²SCAN single point with density of states, 2 runs (10 atoms, 2,420-point k-mesh for the density of states, spin-polarised): 46 s (432 k-points) and 82 s (1,296 k-points) on 16 vCPUs (AMD EPYC)."]}}